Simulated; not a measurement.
{"formula": "ScI3", "space_group": "R-3", "property": "point defect", "of": {"defect": "interstitial Li"}, "method": {"name": "r²SCAN+rVV10 supercell at one k-point, searched from several starting structures in PBEsol, corrected for its size, and set against HSE06's band edges", "program": "VASP 6.6.1, with our DFT code for the band edges and the permittivity, and pydefect 0.10.1 for the correction"}, "notes": ["Charges from +1 to −1 were calculated, in a supercell of 48 atoms whose images lie 12.9 Å apart. There, at one mean-value k-point, away from Γ, VASP relaxed eight defect structures with PBEsol, and then, with r²SCAN+rVV10, the best at each charge that the defect held. A relaxation stops, often at its first step in the second functional, once it is predicted to gain under 4 meV more in the first or 8 meV in the second, and that gain is counted. One that runs out of steps may have up to 50 meV left. The size correction (after Kumagai and Oba) uses a static permittivity of 5.0 to 10.1 by axis.", "Only its likeliest places were calculated, so a lower one may have been missed. Only the nearest neighbours are listed, so longer bonds may be left out. HSE06 often makes so wide a gap too narrow, by a few tenths of an eV or, in the widest, by over 2 eV, so levels may lie further from one edge or both than is given, and one just inside the true gap may be missed. The edges' error also passes into the formation energies of charged states, and of those with a shallow or localised carrier.", "The remaining notes are on the crystal's structure and ground state.", "The gap of a halide in r²SCAN+rVV10 is typically 25 to 35% too narrow, by our tests.", "With spin–orbit coupling a gap in r²SCAN+rVV10 is usually too narrow, so it needn't be nearer the real one than the gap without."], "caution": "Some of these results are doubtful; see the notes after them.", "values": {"host_band_gap_eV": 3.04, "stable_charges": [1, 0], "further_charges_may_be_stable": true, "transition_levels": [{"charges": "+1/0", "above_valence_band_eV": 2.45, "below_conduction_band_eV": 0.59, "kind": "electron localised at the defect"}], "formation_energy_with_fermi_level_at_valence_band_top_eV": {"+1": -2.35, "0": 0.1}, "formation_energy_with_fermi_level_in_mid_gap_eV": -0.83, "growth_for_these_energies": {"favours_the_defect": "most", "chemical_potentials_from_elements_at_0_K_eV": {"Li": -1.09}, "in_equilibrium_with": ["solid LiSc₂I₆ (structure by analogy)"]}, "unpaired_electrons": {"+1": 0, "0": 1}, "capture_of_a_carrier": {"charge_before": 0, "captures": "hole", "zero_phonon_line_eV": 2.45, "relaxation_energy_eV": 0.39, "mean_phonon_energy_meV": 23, "huang_rhys_factor": 17.1, "classical_barrier_to_nonradiative_capture_eV": 2.76, "emission_peak_if_radiative_eV": 2.06, "emission_width_at_300_K_eV": 0.34}}, "structure": {"cell": {"a": 7.173, "c": 20.402}, "sites": [["Sc", "6c", 0, 0, 0.1664], ["I", "18f", 0.0007, 0.3459, 0.4182]], "relaxed_in": "r²SCAN+rVV10", "starting_structure": "a calculated one from the Materials Cloud three-dimensional crystals database, as copied in the data set Massive Atomic Diversity"}, "ground_state": {"method": "r²SCAN+rVV10", "program": "our DFT code", "energy_above_hull_meV_per_atom": 0, "magnetic_order": "none"}, "notes_on_the_results": {"notes": ["Aligned by the mean electrostatic potential, HSE06's valence-band top lies 0.31 eV below r²SCAN+rVV10's, and its conduction-band bottom 0.40 eV above r²SCAN+rVV10's, whose gap is 2.33 eV with the supercell's settings. These values leave out spin–orbit coupling, which narrows the ground state's gap by 0.35 eV. Unless it is said below, a deep level stays put while those edges move, so its depth changes by that edge's shift.", "At the level (+1/0) the electron is localised on a pair of Sc that were 4.10 Å apart. Its energy is taken from the orbital that it fills, in the distorted cell with that orbital empty, since r²SCAN would spread it out, and moves with the conduction-band bottom from r²SCAN to HSE06. It isn't known whether the defect can turn negative, since no starting structure put a second electron into the first one's distortion.", "At a charge of +1, it has 6 I at 2.96 Å. At a charge of 0 the defect has the localised electron. It is shared by two Sc, which close from 4.10 to 3.71 Å and hold 49% and 39% of its orbital.", "From its element at 0 K, whatever else that would form, it costs 1.09 eV less.", "At a charge of 0 the defect can capture a hole from the valence-band top, which frees 2.45 eV. The atoms then move, by 3.3 amu^½ Å in mass-weighted distance, and give 0.39 eV to phonons, so the emission peaks at 2.06 eV. Of that relaxation, 0.13 eV is the correction for the cell's size, mostly for the ions' polarisation beyond it. The motion and its forces are only those within the cell. By the forces that set off that motion, the phonons' mean energy is 23 meV, and so the Huang–Rhys factor is 17. That makes the band 0.22 eV wide at half its height in the cold, and 0.34 eV at 300 K. The two states' parabolas cross 2.8 eV up, which is the classical barrier to capture without light. Any error in HSE06's gap passes into these energies. Stiff modes rule the phonons' mean energy, so the Huang–Rhys factor is a lower bound. In our tests in GaN, this method's emission peaks were 0.15 to 0.9 eV too low.", "By this method an electron also traps itself in the perfect crystal, by 0.18 eV, so no more than the rest of its depth binds it to the defect.", "I₂ is taken as no richer than at 1000 K and 1 bar, and all else is at 0 K. With the Fermi level less than 2.35 eV above the valence-band top its energy is below zero, so it would form until it had pushed the Fermi level back."], "on_the_method": {"known_error": "This sort of defect wasn't checked systematically, but donors' levels deeper than 0.1 eV were 0.4 eV from measured ones on average, and anion vacancies' 0.6 eV; formation energies were 0.5 eV off for Schottky and Frenkel pairs, nearly all in halides, and a like calculation of neutral oxygen vacancies was 0.8 eV off."}}, "run_times": {"this_property": ["Our DFT code, r²SCAN single point, 2 runs (8 atoms): 8 s (50 k-points) and 11 s (162 k-points) on 4 vCPUs (AMD EPYC).", "Our DFT code, r²SCAN single point with band energies, 3 runs (8 atoms, 50 k-points): from 12 s (bands at 19 k-points) to 16 s (bands at 41 k-points) on 4 vCPUs (AMD EPYC), summing to 41 s.", "Our DFT code, HSE06 single point with band energies (8 atoms, 50 k-points, bands at 3 k-points): 2.4 min on 16 vCPUs (Intel Xeon).", "Our DFT code, r²SCAN single point with band energies (8 atoms, 4×4×4 k-mesh, bands at 4 k-points): 8 s on 4 vCPUs (Intel Xeon).", "Our DFT code, r²SCAN DFPT Γ-point phonons, permittivity and Born charges with their ground state (8 atoms, 4×4×4 k-mesh, further k-points of its own for the field's response): 45 s on 16 vCPUs (Intel Xeon).", "pydefect, finite-size charge corrections, 14 runs: 2 to 4 s each on 4 vCPUs (AMD EPYC), summing to 38 s.", "Its runs, timed or not, include those on the perfect crystal, and any on an element, but not those behind its hull of competing phases."]}}